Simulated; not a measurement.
{"formula": "Ba6P2I3Cl", "space_group": "C2/m", "property": "orbital make-up of the electronic states", "method": {"name": "r²SCAN+rVV10, with Löwdin's projections of the states", "program": "our DFT code", "known_error": "In our tests on 61 crystals, our DFT code and VASP agreed within 0.05 eV on a centre and 1 point on a share nine times in ten, but another choice of orbitals often changes a share by 10 to 60% of itself, and typically moves a centre by 0.1 eV, or by 0.3 for an early metal's d and 0.7 for a metal's p."}, "notes": ["Our DFT code projects the states on free atoms' orbitals, made orthogonal by Löwdin's method, and our own script averages over energy, so counts and shares are approximate.", "A shell's centre is the mean energy of the middle 80% of its filled states, over all its element's atoms, and its marks are the means around their 10% and 90% points. Its count includes its share of the bonds, so a formally empty shell has one too.", "Energies are from the Fermi level, and states are counted down to −17 eV. A shell may have gaps between its marks, so its centre is a mean and needn't be a level. Weight in a distant band can pull a mark far out, and the centre too.", "Densities of states are of both spins, and are converged to about 5%, except beside narrow peaks and in dips. Those at the Fermi level are averaged over about 0.1 eV, so beside a steep edge they take in its tail.", "The rest of the states lies in shells that aren't named, such as most elements' outer s, or in no orbital, as between the atoms. Most metals' empty p shells aren't projected on, so their neighbours' counts and shares take in part of that weight.", "The empty d shell of Ba is projected on for the shares, and not for the counts.", "The d shell of Ba is wide enough to take in part of the neighbours' states, so its weight at the Fermi level can be too high.", "These states are calculated without spin–orbit coupling, which would split Ba 5p and I 5p."], "values": {"filled_shells": {"Ba 5p": {"electrons_per_atom": 6.0, "centre_eV": -14.75, "lower_mark_eV": -15.1, "upper_mark_eV": -14.4}, "P 3p": {"electrons_per_atom": 5.0, "centre_eV": -2.3, "lower_mark_eV": -3.0, "upper_mark_eV": -2.1}, "I 5p": {"electrons_per_atom": 5.7, "centre_eV": -5.46, "lower_mark_eV": -5.9, "upper_mark_eV": -5.0}, "Cl 3p": {"electrons_per_atom": 5.8, "centre_eV": -6.78, "lower_mark_eV": -6.8, "upper_mark_eV": -6.6}}, "states_at_the_fermi_level_per_eV_per_atom": 0.41, "mean_states_per_eV_per_atom_in_ranges_from_the_fermi_level": {"−1.5 to 0 eV": 0.11, "−0.3 to 0 eV": 0.33, "0 to 0.3 eV": 0.5, "0 to 1.5 eV": 0.68}, "shares_at_the_fermi_level_percent": {"Ba 5d": 90, "P 3p": 2, "I 5p": 2, "the rest": 6}, "states_at_the_fermi_level_per_eV_per_atom_of_its_element": {"Ba 5d": 0.74, "P 3p": 0.048, "I 5p": 0.032, "Cl 3p": 0.017}}, "structure": {"cell": {"a": 8.089, "b": 13.985, "c": 8.533, "beta": 108.27}, "sites": [["Ba", "4i", 0.2249, 0, 0.2091], ["Ba", "8j", 0.2431, 0.3275, 0.2117], ["P", "4g", 0, 0.1671, 0], ["I", "2c", 0, 0, 0.5], ["I", "4h", 0, 0.3366, 0.5], ["Cl", "2b", 0, 0.5, 0]], "relaxed_in": "r²SCAN+rVV10", "starting_structure": "a calculated one from the Alexandria database"}, "ground_state": {"method": "r²SCAN+rVV10", "program": "our DFT code", "energy_above_hull_meV_per_atom": 0, "magnetic_order": "none"}, "notes_on_the_results": {"notes": ["Within 1.5 eV of the Fermi level the density of states, per eV and atom and averaged over about 0.1 eV, is highest (1.00) at the upper end of that range. Unaveraged, it is under 0.002, as in a gap or a very light band, from about −1.98 to −0.73 eV."]}, "run_times": {"this_property": ["Our DFT code, r²SCAN+rVV10 single point with density of states, 2 runs (12 atoms, 180 k-points, 800-point k-mesh for the density of states): 2.0 to 2.3 min each on 16 vCPUs (Intel Xeon).", "Of these, the runs added for the analysis of the shells (methods run: r²SCAN+rVV10) used 37 vCPU-minutes.", "Of these, the runs added for the analysis of the Fermi level (methods run: r²SCAN+rVV10) used 33 vCPU-minutes.", "A calculation may also rest on runs that weren't added for it."]}}